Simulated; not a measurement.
{"formula": "MgHfRh2", "space_group": "Fm-3m", "property": "optical response and colour of a metal", "method": {"name": "r²SCAN", "program": "dft", "known_error": "In our tests on 21 metals, its reflectance near 633 nm missed the measured one by 4 percentage points in the median, but by 19 to 28 in copper, TiN and AuAl₂, and in an earlier test by 38 in VN."}, "notes": ["The spectrum is that of independent particles, without local fields or spin–orbit coupling. The free electrons' damping isn't calculated, but taken as 0.1 eV. The transitions between bands are smeared by 0.1 eV, and their lifetimes, which would smooth peaks and dips, are left out.", "A reflectance is a flat surface's at normal incidence, and the colour is that of its mirror reflection in daylight. They and ε are means over polarisations. The film is free-standing and has that mean ε, and the sunlight is AM1.5G. The sphere is far smaller than the wavelength, and a value for a range is a mean over photon energy. The dip is the lowest clear local minimum from 390 to 750 nm, and its place is only rough.", "The lowest plasmon is taken as the first energy at which ε₁ rises through zero with an ε₂ under 2, or under 5 if that zero is sharp. The strongest peak of energy loss can lie far higher. Over 8 eV ε₁ often grazes zero, so the plasmon can be many eV wide, and another zero could have counted. Its energy hasn't been tested against measurement."], "structure": {"cell": {"a": 6.329}, "sites": [["Mg", "4a", 0, 0, 0], ["Hf", "4b", 0.5, 0.5, 0.5], ["Rh", "8c", 0.25, 0.25, 0.25]], "relaxed_in": "r²SCAN", "starting_structure": "a calculated one from the Open Quantum Materials Database"}, "values": {"unscreened_plasma_energy_of_free_electrons_eV": 3.16, "lowest_plasmon_eV": 13.62, "interband_onset_eV": null, "reflectance_percent": {"450 nm": 43, "550 nm": 27, "633 nm": 61, "650 nm": 64}, "permittivity_at_633_nm": {"ε1": -6.8, "ε2": 8.7}, "dip_in_reflectance": {"wavelength_nm": 550, "reflectance_percent": 27}, "interband_ε2": {"0.5 eV": 84, "0.75 eV": 69, "1 eV": 56, "1.25 eV": 39, "1.5 eV": 23, "2 eV": 7.8, "3 eV": 9.6, "5 eV": 13}, "plasmonic_quality_−ε1/ε2_at_633_nm": 0.79, "colour_CIELAB": {"L*": 69, "a*": 20, "b*": -4, "C*": 21}, "sunlight_absorbed_by_an_opaque_piece_percent": 41, "daylight_through_a_10_nm_film_percent": 48, "absorption_of_a_small_sphere_in_water_um2_per_um3": {"400 to 700 nm": 21, "700 to 1350 nm": 4.4}, "mean_interband_ε2_from_800_to_2500_nm": 53}, "ground_state": {"method": "r²SCAN", "program": "dft", "energy_above_hull_meV_per_atom": 0, "magnetic_order": "none"}, "notes_on_the_results": {"notes": ["The mean ε₁ first rises through zero at 0.48 eV, but with an ε₂ of 94 that is too damped to count as a plasmon. The lowest zero that is sharp, or has little loss, is the plasmon at 13.62 eV.", "Up to 8 eV, the mean ε₂ of the transitions between bands has local peaks of 13 at 2.6 eV and 14 at 4.0 eV. It is already over 1 at 0.3 eV, the lowest energy that is looked at, so no onset is given. A clear window, in which it stays under 1 just above the plasmon, is looked for only where the plasmon lies under 5 eV.", "Between 0.5 and 5 eV, a small sphere of it in water absorbs with its most prominent peak at 2.12 eV, where its cross-section for each volume is 34 μm² per μm³ and ε is −2.2 + 6.3i. The sphere's plasmon needs ε₁ near −3.5 and a small ε₂."]}, "run_times": {"this_property": ["r²SCAN single point with independent-particle optics (4 atoms, 1,024 k-points, 35 empty bands, k·p interpolation between the k-points): 5.1 min on 4 vCPUs (AMD EPYC)."]}}